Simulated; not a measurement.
{"series": "H in the N vacancy → the vacancy + H on a nearby anion, in a cell of charge +2, at the vacancy that N240 leaves in a stack of Si₃N₄ on the polar faces of Al₀.₂₅Ga₀.₇₅N, and in stacks of the same bonding, by the channel's share of Al", "what_changes": "the channel's share of Al", "about": "These values are gathered from the members' own records, and the series may have further members that aren't given here. A pair of members is compared in the methods that have both. The methods disagree on it if two put it in opposite orders, each by more than any stated margin, and it's otherwise too close to tell if one is within that margin. Signs are counted likewise. A percentage is null where the mean size is within the margin. Agreement between methods doesn't show that they're right.", "quantities": [{"quantity": "the barrier from the start, in eV", "methods_and_checks": ["Plane-wave PAW DFT, with waves that fade out about a cutoff of 510 eV and end at 561, the one k-point (¼, ¼, ¼) and 0.01 eV of Gaussian smearing. A learned potential proposed each route, and r²SCAN and HSE06 each relaxed its ends and its elastic band, unless a member's note says otherwise. The other hybrids are single points on HSE06's path, and the other functionals on r²SCAN's. Each member has its own lowest route, so the partner atoms can differ, as well as what the series changes. A route has a start and an end. Each is this route's own local minimum, with the reactants or the products side by side, and their lowest form can lie well under it. Against 10 measured activation energies of H₂'s reaction with dangling bonds and of the H's loss, with zero-point terms, HSE06 was 0.35 eV off on average (16% of their size). That missed our marks, but beat predicting no change between like cases. The others' mean misses were: HISS 0.36 eV (17%), r²SCAN 0.39 eV (18%). At the Si and Ge of a channel, its barriers counted from H₂ in the gas were on average 0.33 eV too low (21%), and its energies to free an H atom 0.48 eV too high (18%). Some of the measured barriers count from H₂ dissolved in the oxide, which could move that first error by 0.1 eV (6%) either way. Those are all in Si, SiGe, SiC or SiO₂, and no other material's, passivant's or step's energy was checked."], "members": [{"member": "0%: a vacancy of N, with GaN", "HSE06": 1.51, "HISS": 1.65, "r²SCAN": 1.37}, {"member": "25%: a vacancy of N, with Al₀.₂₅Ga₀.₇₅N", "HSE06": 1.53, "HISS": 1.66, "r²SCAN": 1.39}], "agreement": {"margin": 0.05, "all methods": {"on_each_member's_sign": {"agree": 2, "disagree": 0}, "on_each_pair's_order": {"agree": 0, "disagree": 0, "too_close_to_tell": 1}}, "HISS against HSE06": {"on_each_member's_sign": {"agree": 2, "disagree": 0}, "on_each_pair's_order": {"agree": 0, "disagree": 0, "too_close_to_tell": 1}, "mean_difference": 0.135, "mean_absolute_difference_as_percent_of_the_mean_size": 8.9, "mean_absolute_difference_in_changes_between_members_as_percent_of_their_mean_size": null}, "r²SCAN against HSE06": {"on_each_member's_sign": {"agree": 2, "disagree": 0}, "on_each_pair's_order": {"agree": 0, "disagree": 0, "too_close_to_tell": 1}, "mean_difference": -0.14, "mean_absolute_difference_as_percent_of_the_mean_size": 9.2, "mean_absolute_difference_in_changes_between_members_as_percent_of_their_mean_size": null}}}, {"quantity": "the reverse barrier, in eV", "methods_and_checks": ["Plane-wave PAW DFT, with waves that fade out about a cutoff of 510 eV and end at 561, the one k-point (¼, ¼, ¼) and 0.01 eV of Gaussian smearing. A learned potential proposed each route, and r²SCAN and HSE06 each relaxed its ends and its elastic band, unless a member's note says otherwise. The other hybrids are single points on HSE06's path, and the other functionals on r²SCAN's. Each member has its own lowest route, so the partner atoms can differ, as well as what the series changes. A route has a start and an end. Each is this route's own local minimum, with the reactants or the products side by side, and their lowest form can lie well under it. Against 10 measured activation energies of H₂'s reaction with dangling bonds and of the H's loss, with zero-point terms, HSE06 was 0.35 eV off on average (16% of their size). That missed our marks, but beat predicting no change between like cases. The others' mean misses were: HISS 0.36 eV (17%), r²SCAN 0.39 eV (18%). At the Si and Ge of a channel, its barriers counted from H₂ in the gas were on average 0.33 eV too low (21%), and its energies to free an H atom 0.48 eV too high (18%). Some of the measured barriers count from H₂ dissolved in the oxide, which could move that first error by 0.1 eV (6%) either way. Those are all in Si, SiGe, SiC or SiO₂, and no other material's, passivant's or step's energy was checked."], "members": [{"member": "0%: a vacancy of N, with GaN", "HSE06": 2.31, "HISS": 2.53, "r²SCAN": 2.14}, {"member": "25%: a vacancy of N, with Al₀.₂₅Ga₀.₇₅N", "HSE06": 2.4, "HISS": 2.61, "r²SCAN": 2.24}], "agreement": {"margin": 0.05, "all methods": {"on_each_member's_sign": {"agree": 2, "disagree": 0}, "on_each_pair's_order": {"agree": 1, "disagree": 0}}, "HISS against HSE06": {"on_each_member's_sign": {"agree": 2, "disagree": 0}, "on_each_pair's_order": {"agree": 1, "disagree": 0}, "mean_difference": 0.215, "mean_absolute_difference_as_percent_of_the_mean_size": 9.1, "mean_absolute_difference_in_changes_between_members_as_percent_of_their_mean_size": 11.1}, "r²SCAN against HSE06": {"on_each_member's_sign": {"agree": 2, "disagree": 0}, "on_each_pair's_order": {"agree": 1, "disagree": 0}, "mean_difference": -0.165, "mean_absolute_difference_as_percent_of_the_mean_size": 7.0, "mean_absolute_difference_in_changes_between_members_as_percent_of_their_mean_size": 11.1}}}, {"quantity": "the reaction energy, in eV", "methods_and_checks": ["Plane-wave PAW DFT, with waves that fade out about a cutoff of 510 eV and end at 561, the one k-point (¼, ¼, ¼) and 0.01 eV of Gaussian smearing. A learned potential proposed each route, and r²SCAN and HSE06 each relaxed its ends and its elastic band, unless a member's note says otherwise. The other hybrids are single points on HSE06's path, and the other functionals on r²SCAN's. Each member has its own lowest route, so the partner atoms can differ, as well as what the series changes. A route has a start and an end. Each is this route's own local minimum, with the reactants or the products side by side, and their lowest form can lie well under it. Against 10 measured activation energies of H₂'s reaction with dangling bonds and of the H's loss, with zero-point terms, HSE06 was 0.35 eV off on average (16% of their size). That missed our marks, but beat predicting no change between like cases. The others' mean misses were: HISS 0.36 eV (17%), r²SCAN 0.39 eV (18%). At the Si and Ge of a channel, its barriers counted from H₂ in the gas were on average 0.33 eV too low (21%), and its energies to free an H atom 0.48 eV too high (18%). Some of the measured barriers count from H₂ dissolved in the oxide, which could move that first error by 0.1 eV (6%) either way. Those are all in Si, SiGe, SiC or SiO₂, and no other material's, passivant's or step's energy was checked."], "members": [{"member": "0%: a vacancy of N, with GaN", "HSE06": -0.8, "HISS": -0.88, "r²SCAN": -0.77}, {"member": "25%: a vacancy of N, with Al₀.₂₅Ga₀.₇₅N", "HSE06": -0.87, "HISS": -0.95, "r²SCAN": -0.84}], "agreement": {"margin": 0.05, "all methods": {"on_each_member's_sign": {"agree": 2, "disagree": 0}, "on_each_pair's_order": {"agree": 1, "disagree": 0}}, "HISS against HSE06": {"on_each_member's_sign": {"agree": 2, "disagree": 0}, "on_each_pair's_order": {"agree": 1, "disagree": 0}, "mean_difference": -0.08, "mean_absolute_difference_as_percent_of_the_mean_size": 9.6, "mean_absolute_difference_in_changes_between_members_as_percent_of_their_mean_size": 0.0}, "r²SCAN against HSE06": {"on_each_member's_sign": {"agree": 2, "disagree": 0}, "on_each_pair's_order": {"agree": 1, "disagree": 0}, "mean_difference": 0.03, "mean_absolute_difference_as_percent_of_the_mean_size": 3.6, "mean_absolute_difference_in_changes_between_members_as_percent_of_their_mean_size": 0.0}}}]}